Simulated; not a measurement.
{"formula": "Cd5SeS4", "space_group": "R3m", "property": "point defect", "of": {"defect": "S vacancy", "site": ["S", "3a", 0, 0, 0.2461]}, "method": {"name": "HSE06 supercell at one k-point, with the atoms held where r²SCAN+rVV10 left them after a search in PBEsol, and corrected for its size", "program": "VASP 6.6.1, with our DFT code for the band gap and the permittivities, and pydefect 0.10.1 for the correction", "known_error": "Seven anion vacancies' levels were 0.5 eV from measured ones on average."}, "notes": ["The remaining notes are on the crystal's structure and ground state.", "The gap in r²SCAN+rVV10 is typically 20 to 30% too narrow, by our tests."], "caution": "Some of these results are doubtful; see the notes after them.", "structure": {"cell": {"a": 4.171, "c": 51.133}, "sites": [["Cd", "3a", 0, 0, 0], ["Cd", "3a", 0, 0, 0.1965], ["Cd", "3a", 0, 0, 0.3987], ["Cd", "3a", 0, 0, 0.5955], ["Cd", "3a", 0, 0, 0.7976], ["Se", "3a", 0, 0, 0.6471], ["S", "3a", 0, 0, 0.0494], ["S", "3a", 0, 0, 0.2461], ["S", "3a", 0, 0, 0.4483], ["S", "3a", 0, 0, 0.8472]], "relaxed_in": "r²SCAN+rVV10", "starting_structure": "a calculated one from the Alexandria database"}, "values": {"host_band_gap_eV": 1.71, "stable_charges": [2, 0], "further_charges_may_be_stable": true, "transition_levels": [{"charges": "+2/0", "above_valence_band_eV": 1.05, "below_conduction_band_eV": 0.66}]}, "ground_state": {"method": "r²SCAN+rVV10", "program": "our DFT code", "energy_above_hull_meV_per_atom": 7, "magnetic_order": "none"}, "notes_on_the_results": {"notes": ["Charges from +2 to 0 were calculated, in a supercell of 70 atoms whose images lie 11.0 Å apart. There, at one k-point, VASP relaxed nine defect structures with PBEsol, and then, with r²SCAN+rVV10, the best at each charge that the defect held. A relaxation stops, often at its first step in the second functional, once it is predicted to gain under 4 meV more in the first or 8 meV in the second, and that gain is counted. One that runs out of steps may have up to 50 meV left. The size correction (after Kumagai and Oba) uses a static permittivity of 9.1 to 9.2 by axis. Of three sites it is on the one that is lowest at a charge of +2, by 0.09 and 0.12 eV in PBEsol. Its other charges were started only there, and on another site its levels may differ. Of the four sites that S has, only three were calculated.", "VASP then ran HSE06 on four of the defect's structures and on the perfect cell, with the atoms held. Those are the states that were stable in r²SCAN or might become so, and the hybrid hasn't tested any other charge. The valence-band top is the perfect cell's highest level, moved by r²SCAN's step from its k-point to the true top, and the gap of 1.7 eV is HSE06's by our DFT code.", "As the Fermi level rises through the gap, the defect's charge goes from +2 to 0. (+2/0) lies 1.05 eV above the valence-band top and 0.66 eV below the conduction-band bottom. It takes more than one electron at once (negative U), and there the charge +1 lies 0.54 eV higher. No negative state was found to be stable in the gap.", "Counting from the valence-band top, the study from r²SCAN+rVV10's energies, in the same gap, has (+2/0) at 0.80 eV.", "At a charge of +2, its 4 nearest Cd (at first 2.54 Å away) move about 0.65 Å outwards. At a charge of 0, its 4 nearest Cd (at first 2.54 Å away) move by up to 0.6 Å outwards and 0.6 Å inwards.", "No run was made at a negative charge, since the search stops where PBEsol shows no level of the defect's own for more electrons, so such a state isn't ruled out."]}, "run_times": {"this_property": ["Our DFT code, r²SCAN single point, 2 runs (10 atoms): 5 s (49 k-points) and 12 s (196 k-points) on 4 vCPUs (Intel Xeon).", "Our DFT code, r²SCAN single point with band energies, 3 runs (10 atoms): from 11 s (100 k-points, bands at 4 k-points) to 26 s (49 k-points, bands at 3 k-points) on 4 vCPUs (Intel Xeon), summing to 53 s.", "Our DFT code, HSE06 single point (10 atoms, 100 k-points): 60 s on 16 vCPUs (Intel Xeon).", "Our DFT code, r²SCAN DFPT Γ-point phonons, permittivity and Born charges with their ground state (10 atoms, 121 k-points, 864-point k-mesh for the field's response in a reduced basis): 24 min on 16 vCPUs (Intel Xeon).", "pydefect, finite-size charge corrections, 14 runs: 2 to 4 s each on 4 vCPUs, summing to 32 s.", "Its runs, timed or not, include those on the perfect crystal, and the semilocal search for the defect's structures."]}}